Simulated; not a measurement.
{"formula": "BaMg3(CO3)4", "space_group": "R32", "property": "point defect", "of": {"defect": "Li on Mg's site"}, "method": {"name": "r²SCAN supercell at one k-point, searched from several starting structures in PBEsol, corrected for its size, and set against HSE06's band edges", "program": "VASP 6.6.1, with our DFT code for the band edges and the permittivity, and pydefect 0.10.1 for the correction", "known_error": "Twenty-four acceptors' levels were 0.26 eV from measured ones on average, and mostly too deep, and localised holes were up to 0.8 eV too deep; formation energies were 0.5 eV off for Schottky and Frenkel pairs, nearly all in halides, and a like calculation of neutral oxygen vacancies was 0.8 eV off."}, "notes": ["Charges from +1 to −1 were calculated, in a supercell of 80 atoms whose images lie 9.6 Å apart. There, at one mean-value k-point, away from Γ, VASP relaxed eight defect structures with PBEsol, and then, with r²SCAN, the best at each charge that the defect held. A relaxation stops, often at its first step in the second functional, once it is predicted to gain under 4 meV more in the first or 8 meV in the second, and that gain is counted. One that runs out of steps may have up to 50 meV left. The size correction (after Kumagai and Oba) uses a static permittivity of 8 to 20 by axis.", "The remaining notes are on the crystal's structure and ground state.", "The gap in r²SCAN is typically 20 to 30% too narrow, by our tests."], "caution": "Some of these results are doubtful; see the notes after them.", "structure": {"cell": {"a": 9.638, "c": 8.128}, "sites": [["Ba", "3a", 0, 0, 0], ["Mg", "9d", 0.5488, 0, 0], ["C", "3b", 0, 0, 0.5], ["C", "9e", 0.4496, 0, 0.5], ["O", "9e", 0.5854, 0, 0.5], ["O", "9e", 0.8659, 0, 0.5], ["O", "18f", 0.0121, 0.2164, 0.2007]], "relaxed_in": "r²SCAN", "starting_structure": "a calculated one from the Alexandria database"}, "values": {"host_band_gap_eV": 6.81, "stable_charges": [0, -1], "further_charges_may_be_stable": true, "transition_levels": [{"charges": "0/-1", "above_valence_band_eV": 1.97, "below_conduction_band_eV": 4.85, "kind": "hole localised at the defect"}], "formation_energy_with_fermi_level_at_valence_band_top_eV": {"0": 0.57, "-1": 2.54}, "formation_energy_with_fermi_level_in_mid_gap_eV": -0.87, "growth_for_these_energies": {"favours_the_defect": "most", "chemical_potentials_from_elements_at_0_K_eV": {"Li": -3.47, "Mg": -5.86}, "in_equilibrium_with": ["the phases into which the crystal would decompose, in its place", "O₂ gas at 1000 K and 1 bar", "solid MgCO₃ from the Materials Project", "solid CO₂ from the Materials Project", "solid Li₂CO₃ from the Materials Project"]}, "unpaired_electrons": {"0": 1, "-1": 0}, "capture_of_a_carrier": {"charge_before": 0, "captures": "electron", "zero_phonon_line_eV": 4.85, "relaxation_energy_eV": 1.5, "mean_phonon_energy_meV": 95, "huang_rhys_factor": 15.9, "classical_barrier_to_nonradiative_capture_eV": 1.86, "emission_peak_if_radiative_eV": 3.34, "emission_width_at_300_K_eV": 0.91}}, "ground_state": {"method": "r²SCAN", "program": "our DFT code", "energy_above_hull_meV_per_atom": 36, "magnetic_order": "none"}, "notes_on_the_results": {"notes": ["Aligned by the mean electrostatic potential, HSE06's valence-band top lies 0.93 eV below r²SCAN's, and its conduction-band bottom 0.43 eV above r²SCAN's, whose gap is 5.46 eV with the supercell's settings. Unless it is said below, a deep level stays put while those edges move, so its depth changes by that edge's shift.", "At the level (0/−1) the hole is localised on a pair of O that were 2.25 Å apart. Its energy is taken from the orbital that it empties, in the distorted cell with that orbital filled, since r²SCAN would spread it out, and moves with the valence-band top from r²SCAN to HSE06. It isn't known whether the defect can turn positive, since no starting structure put a second hole into the first one's distortion.", "At a charge of −1, it has 6 O at 1.95 to 2.33 Å, where Mg had 6 O at 2.02 to 2.15 Å. At a charge of 0 the defect has the localised hole. It is shared by two O, which close from 2.25 to 2.12 Å and hold 58% and 30% of its orbital.", "These energies put the crystal 36 meV per atom above its competing phases of other formulas, so it is taken as level with them, which narrows the chemical potentials' range or fixes them.", "At a charge of 0 the defect can capture an electron from the conduction-band bottom, which frees 4.85 eV. The atoms then move, by 2.3 amu^½ Å in mass-weighted distance, and give 1.50 eV to phonons, so the emission peaks at 3.34 eV. Of that relaxation, 0.51 eV is the correction for the cell's size, mostly for the ions' polarisation beyond it. The motion and its forces are only those within the cell. By the forces that set off that motion, the phonons' mean energy is 95 meV, and so the Huang–Rhys factor is 16. That makes the band 0.89 eV wide at half its height in the cold, and 0.91 eV at 300 K. The two states' parabolas cross 1.9 eV up, which is the classical barrier to capture without light. Any error in HSE06's gap passes into these energies. Stiff modes rule the phonons' mean energy, so the Huang–Rhys factor is a lower bound. The electron is taken from its band's edge, though by this method it first traps itself in this crystal, by 1.82 eV, which would lower the zero-phonon line by as much. In our tests in GaN, this method's emission peaks were 0.15 to 0.9 eV too low.", "These further numbers aren't settled. A state at a charge of +1 isn't counted, since this method can't put a further, loosely held hole on the same footing as the trapped first one. If it is counted, then by r²SCAN's own states, at +1, 0 and −1, without the trapped one, (+1/0) lies 0.63 eV above the valence-band top.", "By this method a hole also traps itself in the perfect crystal, by 1.21 eV, so no more than the rest of its depth binds it to the defect.", "O₂ is taken as no richer than at 1000 K and 1 bar, and all else is at 0 K. With the Fermi level less than 4.28 eV below the conduction-band bottom its energy is below zero, so it would form until it had pushed the Fermi level back.", "Only the nearest neighbours are listed, so longer bonds may be left out. HSE06 often makes so wide a gap too narrow, by a few tenths of an eV or, in the widest, by over 2 eV, so levels may lie further from one edge or both than is given, and one just inside the true gap may be missed. The edges' error also passes into the formation energies of charged states, and of those with a shallow or localised carrier."]}, "run_times": {"this_property": ["Our DFT code, r²SCAN single point (20 atoms, 54 k-points): 11 s on 4 vCPUs (AMD EPYC).", "Our DFT code, HSE06 single point with band energies (20 atoms, 3×3×3 k-mesh, bands at 4 k-points): 45 s on 16 vCPUs (AMD EPYC).", "Our DFT code, r²SCAN single point with band energies (20 atoms, 100 k-points, bands at 4 k-points): 13 s on 4 vCPUs (AMD EPYC).", "Our DFT code, r²SCAN DFPT Γ-point phonons, permittivity and Born charges with their ground state (20 atoms, 54 k-points, further k-points of its own for the field's response): 33 s on 16 vCPUs (AMD EPYC).", "pydefect, finite-size charge corrections, 15 runs: 2 to 3 s each on 4 vCPUs, summing to 38 s.", "Its runs, timed or not, include those on the perfect crystal, and any on an element, but not those behind its hull of competing phases."]}}